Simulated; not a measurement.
{"formula": "HfZr2Pt9", "space_group": "P4/mmm", "property": "Bader charges", "method": {"name": "r²SCAN, with Bader's analysis of the density", "program": "our DFT code", "known_error": "In our tests on over 100 crystals, our DFT code's and VASP's mean charges of an element differed by 0.01 e in the median, and by about 0.3 e at most, in perchlorates, where our DFT code's match a calculation with all the electrons."}, "notes": ["A Bader charge is not an oxidation state: in a salt it's usually smaller, and in an alloy it also counts how the atoms share the space.", "Our own script averages the atoms' charges, and gives any maximum of the density on a bond between two like atoms of a non-metal or metalloid to those atoms.", "Electrons between the atoms, as in an electride, count as an atom's unless the density has a maximum there.", "The values leave out spin–orbit coupling."], "values": {"mean_charges_e": {"Hf": 2.01, "Zr": 1.97, "Pt": -0.66}, "mean_basin_volumes_Å3": {"Hf": 11.4, "Zr": 11.4, "Pt": 17.8}}, "structure": {"cell": {"a": 4.017, "c": 12.051}, "sites": [["Hf", "1a", 0, 0, 0], ["Zr", "2g", 0, 0, 0.3331], ["Pt", "1c", 0.5, 0.5, 0], ["Pt", "2e", 0, 0.5, 0.5], ["Pt", "2h", 0.5, 0.5, 0.3328], ["Pt", "4i", 0, 0.5, 0.1657]], "relaxed_in": "r²SCAN", "starting_structure": "a calculated one from the Alexandria database"}, "ground_state": {"method": "r²SCAN", "program": "our DFT code", "energy_above_hull_meV_per_atom": 11, "magnetic_order": "none"}, "run_times": {"this_property": ["Our DFT code, r²SCAN single point with Bader charges (12 atoms, 432 k-points): 31 s on 4 vCPUs (AMD EPYC)."]}}